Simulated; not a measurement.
{"formula": "BaSr2Au2", "space_group": "P2_1/m", "property": "Mössbauer parameters", "of": {"nucleus": "197Au"}, "method": {"name": "r²SCAN", "program": "dft", "known_error": "Those of linear gold(I) were 11 to 38% too small, and those of square-planar gold(III) up to 1.9 mm/s off, most of all where the measured one is near zero."}, "notes": ["Spin–orbit coupling is left out, which can move the gradients at and beside Au. In our tests it moved some heavy elements' by next to nothing, and Bi's in Bi₂Se₃ by over half.", "Where the asymmetry is near 1, the signs and Vzz's axis say little.", "The line was fitted to shifts from −1.47 to +2.45 mm/s, so one outside that range may be further off."], "values": {"sites": {"Au1": {"isomer_shift_mm_per_s": null, "quadrupole_splitting_mm_per_s": 1.13, "Vzz_1e21_V_per_m2": 9.43, "asymmetry": 0.92, "Vzz_axis": "along b"}, "Au2": {"isomer_shift_mm_per_s": null, "quadrupole_splitting_mm_per_s": 1.67, "Vzz_1e21_V_per_m2": 15.0, "asymmetry": 0.57, "Vzz_axis": "along c"}}}, "structure": {"cell": {"a": 6.082, "b": 5.019, "c": 12.006, "beta": 99.01}, "sites": [["Ba", "2e", 0.0907, 0.25, 0.2858], ["Sr", "2e", 0.2556, 0.25, 0.9694], ["Sr", "2e", 0.3918, 0.25, 0.6186], ["Au", "2e", 0.7244, 0.25, 0.8657], ["Au", "2e", 0.8594, 0.25, 0.5191]], "relaxed_in": "r²SCAN", "starting_structure": "a calculated one from the Alexandria database"}, "ground_state": {"method": "r²SCAN", "program": "dft", "energy_above_hull_meV_per_atom": 27, "magnetic_order": "none"}, "notes_on_the_results": {"notes": ["The parameters are for atoms at rest. Velocities are for the γ ray of 77.3 keV. The splitting has the sign of eQVzz, for the ground level's tabulated quadrupole moment Q of +547 mb (Stone, IAEA, INDC(NDS)-0833, 2021). A site's number counts its element's sites in the structure's order.", "At Au1 the isomer shift comes out as +7.62 mm/s.", "At Au2 the isomer shift comes out as +6.76 mm/s.", "By Löwdin's projections in the DFT code, Au1's d orbitals hold 9.70 electrons, and dxy + dx²−y² − (dxz + dyz)/2 − dz² is 0.00, with z along the axis of Vzz; Au2's d orbitals hold 9.70 electrons, and dxy + dx²−y² − (dxz + dyz)/2 − dz² is 0.00, with z along the axis of Vzz. These counts move charge from anions to cations, so they compare only between sites with like neighbours, and to about 0.03 electron. A positive imbalance makes Vzz more positive, but uneven p orbitals, which aren't counted, often outweigh it.", "The isomer shift is against a source in Pt, from the density at the nucleus by a straight line that is fitted to the measured shifts of 12 sites. It misses those by nearly a fifth of their range, so the shift isn't given as a value."]}, "run_times": {"this_property": ["r²SCAN single point with electric field gradients (10 atoms, 1,144 k-points): 68 s on 16 vCPUs (Intel Xeon).", "r²SCAN single point with electric field gradients on a coarser k-mesh as a check (10 atoms, 512 k-points): 4.2 min on 4 vCPUs (Intel Xeon).", "r²SCAN single point (10 atoms, 240 k-points): 18 s on 16 vCPUs (AMD EPYC).", "Together these used 40 vCPU-minutes."]}}